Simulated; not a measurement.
{"formula": "AlSnSbO6", "space_group": "P-31c", "property": "point defect", "of": {"defect": "interstitial H"}, "method": {"name": "HSE06 supercell at one k-point, with the atoms held where r²SCAN left them after a search in PBEsol, and corrected for its size", "program": "VASP 6.6.1, with our DFT code for the band gap and the permittivities, and pydefect 0.10.1 for the correction", "known_error": "Hydrogen's levels were 0.09 eV from measured ones on average in eight semiconductors, though in wide gaps it came out deep where a shallow state is also seen."}, "notes": ["Charges from +1 to −1 were calculated, in a supercell of 72 atoms whose images lie 10.0 Å apart. There, at one mean-value k-point, away from Γ, VASP relaxed nine defect structures with PBEsol, and then, with r²SCAN, the best at each charge that the defect held. A relaxation stops, often at its first step in the second functional, once it is predicted to gain under 4 meV more in the first or 8 meV in the second, and that gain is counted. One that runs out of steps may have up to 50 meV left. The size correction (after Kumagai and Oba) uses a static permittivity of 10.7 to 12.3 by axis.", "Only its likeliest places were calculated, so a lower one may have been missed. Only the nearest neighbours are listed, so longer bonds may be left out.", "The remaining notes are on the crystal's structure and ground state.", "The gap in r²SCAN is typically 20 to 30% too narrow, by our tests."], "caution": "Some of these results are doubtful; see the notes after them.", "values": {"host_band_gap_eV": 3.56, "stable_charges": [1, 0], "transition_levels": [{"charges": "+1/0", "above_valence_band_eV": 3.53, "below_conduction_band_eV": 0.03, "kind": "shallow donor"}]}, "structure": {"cell": {"a": 4.997, "c": 8.867}, "sites": [["Al", "2c", "1/3", "2/3", 0.25], ["Sn", "2b", 0, 0, 0], ["Sb", "2d", "2/3", "1/3", 0.25], ["O", "12i", 0.0113, 0.3521, 0.1323]], "relaxed_in": "r²SCAN", "starting_structure": "a calculated one from the Alexandria database"}, "ground_state": {"method": "r²SCAN", "program": "our DFT code", "energy_above_hull_meV_per_atom": 42, "magnetic_order": "none"}, "notes_on_the_results": {"notes": ["VASP then ran HSE06 on two of the defect's structures and on the perfect cell, with the atoms held. Those are the states that were stable in r²SCAN or might become so, and the hybrid hasn't tested any other charge. The valence-band top is the perfect cell's highest level, moved by r²SCAN's step from its k-point to the true top, and the gap of 3.6 eV is HSE06's by our DFT code. These values leave out spin–orbit coupling, which hardly changes the ground state's gap.", "As the Fermi level rises through the gap, the defect's charge goes from +1 to 0. (+1/0) is shallow: no deeper state of its electron was found, and a hydrogen-like model with a calculated band mass of 0.27 free-electron masses binds it by roughly 0.03 eV. No negative state was found to be stable in the gap.", "Counting from the valence-band top, the study from r²SCAN's energies, in the same gap, has (+1/0) shallow, about 0.03 eV from the conduction-band bottom by a hydrogen-like model.", "At a charge of +1, it has 2 O at 1.14 to 1.34 Å.", "In HSE06 some of the charge is in a band at a charge of 0, so that state is left out.", "At a charge of +1, HSE06 leaves a force of 0.7 eV/Å, net of any in the perfect cell, on an atom, so that state might gain up to some tenths of an eV by relaxing.", "These further numbers aren't settled. A state at a charge of 0 isn't counted, since some of the charge is in a band. If it is counted, then by HSE06's own states, at +1 and 0, (+1/0) lies 0.52 eV inside the conduction band. The energy of so spread an electron depends on the cell. At its one k-point, the perfect crystal's lowest empty level lies 0.88 eV above the conduction-band bottom, and the electron gains up to 0.17 eV by exchange with itself.", "A shallow level's depth isn't the hybrid's own, since the model takes its mass and permittivity from the study in r²SCAN. HSE06 often makes so wide a gap too narrow, by a few tenths of an eV or, in the widest, by over 2 eV, so levels may lie further from one edge or both than is given, and one just inside the true gap may be missed."]}, "run_times": {"this_property": ["Our DFT code, r²SCAN single point (18 atoms, 75 k-points): 11 s on 4 vCPUs (Intel Xeon).", "Our DFT code, HSE06 single point with band energies (18 atoms, 75 k-points, bands at 1 k-point): 76 s on 16 vCPUs (Intel Xeon).", "Our DFT code, r²SCAN single point with band energies (18 atoms, 144 k-points, bands at 4 k-points): 13 s on 4 vCPUs (Intel Xeon).", "Our DFT code, r²SCAN DFPT Γ-point phonons, permittivity and Born charges with their ground state (18 atoms, 75 k-points, further k-points of its own for the field's response): 55 s on 16 vCPUs (Intel Xeon).", "pydefect, finite-size charge corrections, 13 runs: 2 s each on 4 vCPUs, summing to 26 s.", "Its runs, timed or not, include those on the perfect crystal, and the semilocal search for the defect's structures."]}}